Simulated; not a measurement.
{"material": "amorphous SiTiO₄ on Si", "family": "amorphous insulators on silicon, germanium and other cubic channels", "design": {"channel": "Si", "host": "Si", "guest": "Ti", "share": 0.5, "nitrogen": 0}, "what": "one periodic stack of amorphous SiTiO₄ and Si(001), with two interfaces", "formula": "Ti20O96Si108", "method": "A stack is periodic, with two abrupt interfaces on Si(001), and has no native oxide, interlayer, hydrogen or fixed charge. The insulator has just enough extra anions to take the electrons of the faces' cut bonds. The insulator was melted and quenched between the faces by the learned potential PET-MAD, with every mass set to 25 u, under restraints that keep the channel whole, its back bonds free of anions, the anions apart and the film unpolarised. Then r²SCAN relaxed it for up to about eight steps at one k-point, with the channel's inner planes held, and lined up the two sides by the potentials at their atoms. The insulator's edges are medians over 6 cells of the glass alone, which PET-MAD quenched and r²SCAN relaxed. They are from PBE0 with 1/ε∞ of exact exchange, in one snapshot of PET-MAD's zero-point and 300 K vibrations. The channel's edges are HSE06's at r²SCAN's lattice, with the valence edge raised as spin–orbit coupling raises r²SCAN's. The code is our DFT code, but for the channel's lattice and spin–orbit shift and the glass's ε∞, which are VASP's.", "check_against_measurements": {"summary": "This method failed its check, against internal photoemission from one group on 12 channels and photoemission from seven groups on silicon. Between channels, a change in the insulator's conduction edge over the channel's valence edge was 0.68 eV off (root mean square), where 0.5 was allowed and predicting no change gives 0.70. A change of insulator was 0.69 eV off for electrons, against 0.64, and 0.87 for holes, against 0.92. Without silica, both were about twice as far off as predicting no change. Against internal photoemission, the conduction edges of insulators other than silica lay 0.5 eV too low on silicon, on average, and 0.5 eV too high on germanium. Barriers for holes were 0.7 eV too high on average, and Al₂O₃'s and HfO₂'s on silicon 0.9 to 2.3 eV too high. Nine of the alloy channels weren't compared, SiGe among them. The channel's gap, which the barrier for electrons subtracts, is unchecked, as are the density, the permittivity and the bonds.", "properties": {}}, "caveats": ["The potential feels no long-range field, and it sets where the ions near the interface end up, and so the interface's dipole. Melting eight pairs again in r²SCAN moved their mean barriers by up to 0.7 eV, and the standard errors leave that out.", "A stack has a gap if r²SCAN gives it over 0.3 eV at its one k-point. The others are averaged in, and the mean is unsound if they are the majority.", "By our own rule, a cell is partly crystallised if its cations' strongest Bragg peak is over half a perfect crystal's. Glassy ones have 0.15 to 0.4 of it, and some lie between.", "The hybrid's gaps of these glasses can miss those of real films by about 2 eV either way. Silica's is 9.9 eV against a measured 8.9 (Afanas'ev and Stesmans, 2000)."], "against_photoemission": "This very pair wasn't compared. In the check's Si₀.₆Hf₀.₄O₂ on Si, the insulator's conduction edge over the channel's valence edge is 0.28 eV above one group's measured value, and the barrier for holes is 1.22 eV above one group's measured value. In the check's SiO₂ on Si, the insulator's conduction edge over the channel's valence edge is 0.11 eV below the median of 3 series of measurements (whose values span 0.2 eV), and the barrier for holes is 1.13 eV above the median of 5 series of measurements (whose values span 0.5 eV). In the check's TiO₂ on Si, the barrier for holes is 1.13 eV above one group's measured value. This design may miss by another amount.", "this_stack": {"electron_barrier_ev": 0.782, "hole_barrier_ev": 4.677, "r2scan_gap_at_one_k_point_ev": 0.473}, "mean_of_all_stacks": {"electron_barrier_ev": null, "hole_barrier_ev": null, "percent_with_a_gap": 40.0}, "partly_crystallised": false, "strongest_bragg_peak_of_the_cations": 0.195, "mean_atom_of_the_channel_faces": {"bonds_to_insulator_anions": 2.0, "bonds_to_insulator_cations": 0.0, "bonds_along_the_face": 0.0, "share_with_under_four_bonds": 0.0}, "largest_force_left_ev_angstrom": 0.047, "quench_ps": 14.1, "structure_from_learned_potential": {"lattice_angstrom": [[10.88, 0.0, 0.0], [0.0, 10.88, 0.0], [0.0, 0.0, 32.296]], "sites_fractional": [["Si", 0.9642, 0.9909, 0.4254], ["Si", 0.2652, 0.2512, 0.4189], ["Si", 0.0308, 0.5312, 0.423], ["Si", 0.2338, 0.7435, 0.4184], ["Si", 0.5252, 0.0105, 0.4209], ["Si", 0.7242, 0.2254, 0.42], ["Si", 0.4646, 0.4627, 0.4197], ["Si", 0.78, 0.7623, 0.4231], ["Si", 0.123, 0.3722, 0.3816], ["Si", 0.3804, 0.1168, 0.3781], ["Si", 0.1176, 0.8865, 0.3817], ["Si", 0.3737, 0.6232, 0.3797], ["Si", 0.621, 0.3729, 0.3796], ["Si", 0.868, 0.1237, 0.3779], ["Si", 0.631, 0.8662, 0.3805], ["Si", 0.8827, 0.6251, 0.3793], ["Si", 0.9984, 0.2502, 0.3381], ["Si", 0.2479, 0.9996, 0.3375], ["Si", 0.0018, 0.7544, 0.3372], ["Si", 0.247, 0.4981, 0.3375], ["Si", 0.5004, 0.2475, 0.3363], ["Si", 0.7475, 0.9953, 0.3364], ["Si", 0.5012, 0.7471, 0.3381], ["Si", 0.7504, 0.5004, 0.3387], ["Si", 0.125, 0.125, 0.2948], ["Si", 0.375, 0.375, 0.2948], ["Si", 0.125, 0.625, 0.2948], ["Si", 0.375, 0.875, 0.2948], ["Si", 0.625, 0.125, 0.2948], ["Si", 0.875, 0.375, 0.2948], ["Si", 0.625, 0.625, 0.2948], ["Si", 0.875, 0.875, 0.2948], ["Si", 0.0, 0.0, 0.2527], ["Si", 0.25, 0.25, 0.2527], ["Si", 0.0, 0.5, 0.2527], ["Si", 0.25, 0.75, 0.2527], ["Si", 0.5, 0.0, 0.2527], ["Si", 0.75, 0.25, 0.2527], ["Si", 0.5, 0.5, 0.2527], ["Si", 0.75, 0.75, 0.2527], ["Si", 0.125, 0.375, 0.2105], ["Si", 0.375, 0.125, 0.2105], ["Si", 0.125, 0.875, 0.2105], ["Si", 0.375, 0.625, 0.2105], ["Si", 0.625, 0.375, 0.2105], ["Si", 0.875, 0.125, 0.2105], ["Si", 0.625, 0.875, 0.2105], ["Si", 0.875, 0.625, 0.2105], ["Si", 0.0, 0.25, 0.1684], ["Si", 0.25, 0.0, 0.1684], ["Si", 0.0, 0.75, 0.1684], ["Si", 0.25, 0.5, 0.1684], ["Si", 0.5, 0.25, 0.1684], ["Si", 0.75, 0.0, 0.1684], ["Si", 0.5, 0.75, 0.1684], ["Si", 0.75, 0.5, 0.1684], ["Si", 0.125, 0.125, 0.1263], ["Si", 0.375, 0.375, 0.1263], ["Si", 0.125, 0.625, 0.1263], ["Si", 0.375, 0.875, 0.1263], ["Si", 0.625, 0.125, 0.1263], ["Si", 0.875, 0.375, 0.1263], ["Si", 0.625, 0.625, 0.1263], ["Si", 0.875, 0.875, 0.1263], ["Si", 0.9987, 0.0035, 0.0841], ["Si", 0.2437, 0.2495, 0.0822], ["Si", 0.9992, 0.5004, 0.0853], ["Si", 0.2416, 0.7556, 0.0862], ["Si", 0.4963, 0.0022, 0.082], ["Si", 0.7419, 0.2541, 0.0844], ["Si", 0.4984, 0.5031, 0.0853], ["Si", 0.7404, 0.7549, 0.0849], ["Si", 0.1109, 0.3735, 0.0403], ["Si", 0.3639, 0.1202, 0.0386], ["Si", 0.1166, 0.8714, 0.0419], ["Si", 0.3641, 0.6272, 0.0476], ["Si", 0.6165, 0.3796, 0.0414], ["Si", 0.8643, 0.1246, 0.0441], ["Si", 0.6136, 0.8703, 0.0389], ["Si", 0.8664, 0.6243, 0.0478], ["Si", 0.9489, 0.2782, 0.0016], ["Si", 0.2528, 0.9721, 0.997], ["Si", 0.9717, 0.7543, 0.0039], ["Si", 0.2618, 0.4864, 0.0055], ["Si", 0.4677, 0.2745, 0.0014], ["Si", 0.7708, 0.9718, 0.0026], ["Si", 0.456, 0.7622, 0.0013], ["Si", 0.7567, 0.4998, 0.0023], ["O", 0.4543, 0.712, 0.8874], ["Si", 0.9359, 0.0544, 0.6644], ["O", 0.7843, 0.3525, 0.6113], ["O", 0.7083, 0.7928, 0.5336], ["O", 0.4284, 0.2345, 0.5488], ["O", 0.7412, 0.0285, 0.5183], ["Si", 0.128, 0.344, 0.5661], ["Ti", 0.1994, 0.5223, 0.7765], ["O", 0.8229, 0.8891, 0.8501], ["O", 0.4834, 0.6747, 0.9609], ["O", 0.9525, 0.3144, 0.7709], ["O", 0.2176, 0.931, 0.7664], ["O", 0.0904, 0.6953, 0.5219], ["O", 0.5283, 0.5042, 0.4622], ["Ti", 0.0781, 0.5772, 0.9205], ["O", 0.0218, 0.6745, 0.9654], ["Si", 0.6768, 0.9287, 0.549], ["O", 0.0788, 0.7915, 0.8134], ["O", 0.973, 0.2138, 0.9572], ["O", 0.3325, 0.4929, 0.809], ["O", 0.0308, 0.3195, 0.6034], ["Si", 0.7158, 0.8423, 0.8174], ["Ti", 0.1671, 0.0879, 0.5046], ["O", 0.5291, 0.955, 0.5518], ["O", 0.1815, 0.0153, 0.9546], ["O", 0.934, 0.131, 0.7076], ["O", 0.7564, 0.6233, 0.7246], ["O", 0.0261, 0.4212, 0.9153], ["O", 0.6465, 0.5607, 0.5284], ["O", 0.8792, 0.2225, 0.5495], ["O", 0.4321, 0.3027, 0.761], ["O", 0.0315, 0.0761, 0.7898], ["O", 0.2163, 0.6809, 0.7603], ["O", 0.8334, 0.138, 0.8895], ["Si", 0.3953, 0.0842, 0.8457], ["O", 0.3513, 0.2442, 0.6871], ["Si", 0.6666, 0.656, 0.6855], ["O", 0.6154, 0.2653, 0.6746], ["O", 0.6311, 0.5279, 0.6645], ["O", 0.5891, 0.925, 0.6532], ["Ti", 0.638, 0.3862, 0.6361], ["O", 0.4744, 0.7043, 0.5016], ["Si", 0.5107, 0.5626, 0.5077], ["O", 0.8722, 0.8633, 0.9934], ["O", 0.2044, 0.1683, 0.4548], ["O", 0.2949, 0.8082, 0.5438], ["O", 0.9785, 0.0712, 0.4696], ["O", 0.3621, 0.3595, 0.4336], ["Si", 0.7468, 0.6627, 0.5145], ["O", 0.8725, 0.8755, 0.4371], ["O", 0.3274, 0.8772, 0.6661], ["O", 0.0972, 0.9416, 0.5248], ["O", 0.9837, 0.6776, 0.8842], ["O", 0.5708, 0.3764, 0.8391], ["Ti", 0.607, 0.0685, 0.7675], ["O", 0.1458, 0.9036, 0.8802], ["O", 0.5465, 0.7321, 0.7031], ["Si", 0.1017, 0.0083, 0.9122], ["Si", 0.1801, 0.068, 0.7831], ["Si", 0.7218, 0.5952, 0.7721], ["O", 0.2809, 0.813, 0.4595], ["O", 0.2624, 0.3744, 0.5849], ["Si", 0.2123, 0.8003, 0.7909], ["O", 0.3623, 0.3798, 0.9953], ["O", 0.6204, 0.1227, 0.4313], ["Ti", 0.8484, 0.1431, 0.5022], ["Ti", 0.5158, 0.3086, 0.9039], ["O", 0.2193, 0.6054, 0.8876], ["Ti", 0.4755, 0.8792, 0.6895], ["Si", 0.9322, 0.4173, 0.8058], ["Ti", 0.3937, 0.8501, 0.4996], ["O", 0.8905, 0.14, 0.627], ["O", 0.5801, 0.8313, 0.8364], ["Si", 0.7292, 0.8853, 0.6406], ["O", 0.7587, 0.7123, 0.7995], ["Ti", 0.9649, 0.2549, 0.9027], ["O", 0.6968, 0.933, 0.7776], ["Si", 0.4027, 0.3699, 0.5679], ["Ti", 0.4093, 0.0765, 0.5667], ["Ti", 0.7219, 0.4321, 0.8617], ["Ti", 0.3551, 0.5953, 0.9177], ["Ti", 0.0006, 0.8225, 0.8617], ["O", 0.8907, 0.3622, 0.8511], ["O", 0.3584, 0.8688, 0.9856], ["O", 0.2688, 0.034, 0.5973], ["O", 0.8742, 0.6104, 0.5328], ["O", 0.5023, 0.3924, 0.6046], ["O", 0.5061, 0.0368, 0.7188], ["O", 0.4339, 0.4528, 0.9099], ["O", 0.0749, 0.4624, 0.542], ["O", 0.2211, 0.1712, 0.75], ["O", 0.3206, 0.0339, 0.5161], ["O", 0.7371, 0.0336, 0.9582], ["Si", 0.01, 0.5717, 0.5168], ["O", 0.686, 0.3447, 0.9059], ["O", 0.3356, 0.7899, 0.8195], ["O", 0.7355, 0.7393, 0.6508], ["O", 0.0716, 0.9985, 0.6584], ["O", 0.7389, 0.1688, 0.769], ["O", 0.7873, 0.2533, 0.4653], ["O", 0.1368, 0.2207, 0.5372], ["O", 0.7474, 0.6834, 0.4645], ["O", 0.4203, 0.1984, 0.8758], ["O", 0.5109, 0.2381, 0.955], ["O", 0.4779, 0.1209, 0.6198], ["Ti", 0.4799, 0.4288, 0.7952], ["O", 0.0536, 0.5012, 0.8044], ["O", 0.2605, 0.094, 0.8247], ["Si", 0.3064, 0.2816, 0.7329], ["O", 0.6955, 0.8232, 0.9193], ["Ti", 0.9087, 0.1593, 0.7608], ["O", 0.2275, 0.4094, 0.736], ["O", 0.1387, 0.6329, 0.4297], ["O", 0.5021, 0.0832, 0.8098], ["O", 0.4175, 0.4796, 0.5344], ["O", 0.2345, 0.555, 0.9611], ["Ti", 0.1967, 0.926, 0.6299], ["Si", 0.8949, 0.2608, 0.5982], ["Si", 0.147, 0.8147, 0.5457], ["O", 0.832, 0.9482, 0.6696], ["O", 0.0869, 0.1454, 0.8917], ["O", 0.7441, 0.933, 0.5941], ["O", 0.492, 0.9437, 0.4634], ["O", 0.1188, 0.8172, 0.5959], ["O", 0.4088, 0.957, 0.8719], ["O", 0.6947, 0.5848, 0.8782], ["O", 0.9609, 0.945, 0.9171], ["Si", 0.4406, 0.8215, 0.8534], ["O", 0.987, 0.513, 0.4707], ["O", 0.8541, 0.3901, 0.9904], ["Ti", 0.6336, 0.6783, 0.9229], ["Ti", 0.489, 0.1599, 0.6716], ["Ti", 0.8, 0.9869, 0.9079], ["O", 0.8002, 0.4864, 0.7959], ["O", 0.5806, 0.5481, 0.7746], ["O", 0.7125, 0.5835, 0.9637]]}, "structure_after_r2scan": {"lattice_angstrom": [[10.88, 0.0, 0.0], [0.0, 10.88, 0.0], [0.0, 0.0, 32.296]], "sites_fractional": [["Si", 0.9723, 0.9919, 0.4231], ["Si", 0.273, 0.2545, 0.4173], ["Si", 0.0362, 0.5342, 0.4217], ["Si", 0.2389, 0.7439, 0.4156], ["Si", 0.5318, 0.0135, 0.4195], ["Si", 0.7299, 0.2259, 0.4185], ["Si", 0.4716, 0.4634, 0.4178], ["Si", 0.7874, 0.7659, 0.4221], ["Si", 0.1257, 0.3726, 0.3818], ["Si", 0.3848, 0.1178, 0.3775], ["Si", 0.1226, 0.8877, 0.3803], ["Si", 0.3791, 0.6234, 0.3788], ["Si", 0.6264, 0.3735, 0.3785], ["Si", 0.8725, 0.1241, 0.3769], ["Si", 0.6354, 0.867, 0.3805], ["Si", 0.8858, 0.6257, 0.379], ["Si", 0.001, 0.2521, 0.3375], ["Si", 0.2511, 0.0021, 0.3366], ["Si", 0.0034, 0.7557, 0.3366], ["Si", 0.2487, 0.4992, 0.3373], ["Si", 0.5031, 0.2488, 0.3357], ["Si", 0.7494, 0.9963, 0.336], ["Si", 0.504, 0.7494, 0.3375], ["Si", 0.7529, 0.5024, 0.3378], ["Si", 0.125, 0.125, 0.2948], ["Si", 0.375, 0.375, 0.2948], ["Si", 0.125, 0.625, 0.2948], ["Si", 0.375, 0.875, 0.2948], ["Si", 0.625, 0.125, 0.2948], ["Si", 0.875, 0.375, 0.2948], ["Si", 0.625, 0.625, 0.2948], ["Si", 0.875, 0.875, 0.2948], ["Si", 0.0, 0.0, 0.2527], ["Si", 0.25, 0.25, 0.2527], ["Si", 0.0, 0.5, 0.2527], ["Si", 0.25, 0.75, 0.2527], ["Si", 0.5, 0.0, 0.2527], ["Si", 0.75, 0.25, 0.2527], ["Si", 0.5, 0.5, 0.2527], ["Si", 0.75, 0.75, 0.2527], ["Si", 0.125, 0.375, 0.2105], ["Si", 0.375, 0.125, 0.2105], ["Si", 0.125, 0.875, 0.2105], ["Si", 0.375, 0.625, 0.2105], ["Si", 0.625, 0.375, 0.2105], ["Si", 0.875, 0.125, 0.2105], ["Si", 0.625, 0.875, 0.2105], ["Si", 0.875, 0.625, 0.2105], ["Si", 0.0, 0.25, 0.1684], ["Si", 0.25, 0.0, 0.1684], ["Si", 0.0, 0.75, 0.1684], ["Si", 0.25, 0.5, 0.1684], ["Si", 0.5, 0.25, 0.1684], ["Si", 0.75, 0.0, 0.1684], ["Si", 0.5, 0.75, 0.1684], ["Si", 0.75, 0.5, 0.1684], ["Si", 0.125, 0.125, 0.1263], ["Si", 0.375, 0.375, 0.1263], ["Si", 0.125, 0.625, 0.1263], ["Si", 0.375, 0.875, 0.1263], ["Si", 0.625, 0.125, 0.1263], ["Si", 0.875, 0.375, 0.1263], ["Si", 0.625, 0.625, 0.1263], ["Si", 0.875, 0.875, 0.1263], ["Si", 0.0007, 0.0025, 0.0838], ["Si", 0.2457, 0.2494, 0.0823], ["Si", 0.0006, 0.5001, 0.0852], ["Si", 0.2447, 0.7534, 0.0858], ["Si", 0.4997, 0.0004, 0.0822], ["Si", 0.7451, 0.2521, 0.084], ["Si", 0.5008, 0.5019, 0.0854], ["Si", 0.7433, 0.7537, 0.0845], ["Si", 0.1167, 0.377, 0.0398], ["Si", 0.3696, 0.1212, 0.0393], ["Si", 0.122, 0.8724, 0.0415], ["Si", 0.371, 0.6281, 0.0466], ["Si", 0.6227, 0.3819, 0.0413], ["Si", 0.87, 0.1254, 0.0426], ["Si", 0.6206, 0.8723, 0.0378], ["Si", 0.8717, 0.6258, 0.0468], ["Si", 0.9565, 0.2818, 0.0014], ["Si", 0.2628, 0.973, 0.9983], ["Si", 0.9799, 0.7547, 0.0033], ["Si", 0.2711, 0.4867, 0.0047], ["Si", 0.4742, 0.2758, 0.0029], ["Si", 0.7803, 0.9714, 0.0005], ["Si", 0.4644, 0.7639, 0.0005], ["Si", 0.7639, 0.5003, 0.0017], ["O", 0.4856, 0.7055, 0.8841], ["Si", 0.9583, 0.0681, 0.6639], ["O", 0.8018, 0.3645, 0.6055], ["O", 0.7184, 0.7932, 0.5357], ["O", 0.4493, 0.2397, 0.5485], ["O", 0.7616, 0.0252, 0.5137], ["Si", 0.1465, 0.3533, 0.5638], ["Ti", 0.2281, 0.5274, 0.7784], ["O", 0.8505, 0.8939, 0.8471], ["O", 0.4951, 0.6828, 0.9584], ["O", 0.9912, 0.3135, 0.7726], ["O", 0.2529, 0.9332, 0.7646], ["O", 0.1004, 0.7043, 0.5209], ["O", 0.5426, 0.5042, 0.4594], ["Ti", 0.0986, 0.5834, 0.9206], ["O", 0.0332, 0.6747, 0.9646], ["Si", 0.7014, 0.9343, 0.5481], ["O", 0.1115, 0.7983, 0.8128], ["O", 0.9889, 0.2202, 0.9565], ["O", 0.3643, 0.5006, 0.8095], ["O", 0.0477, 0.3308, 0.6005], ["Si", 0.749, 0.8408, 0.814], ["Ti", 0.1868, 0.0935, 0.5042], ["O", 0.557, 0.9696, 0.5541], ["O", 0.1966, 0.0224, 0.9555], ["O", 0.9673, 0.1376, 0.7084], ["O", 0.7868, 0.6276, 0.7208], ["O", 0.047, 0.4281, 0.9137], ["O", 0.6576, 0.5634, 0.5267], ["O", 0.8982, 0.2192, 0.5485], ["O", 0.4631, 0.314, 0.7592], ["O", 0.0675, 0.0743, 0.7899], ["O", 0.244, 0.683, 0.7589], ["O", 0.8568, 0.1419, 0.8873], ["Si", 0.4347, 0.0799, 0.8437], ["O", 0.373, 0.2569, 0.6867], ["Si", 0.6991, 0.6681, 0.6821], ["O", 0.6411, 0.284, 0.6714], ["O", 0.6566, 0.5453, 0.659], ["O", 0.6135, 0.9242, 0.6454], ["Ti", 0.6593, 0.4013, 0.6319], ["O", 0.4848, 0.7049, 0.4974], ["Si", 0.5243, 0.5644, 0.5044], ["O", 0.8802, 0.862, 0.9901], ["O", 0.2173, 0.1694, 0.4541], ["O", 0.3103, 0.8113, 0.5423], ["O", 0.991, 0.0726, 0.4673], ["O", 0.3678, 0.3632, 0.4331], ["Si", 0.7588, 0.6663, 0.5144], ["O", 0.8807, 0.878, 0.436], ["O", 0.3543, 0.8846, 0.664], ["O", 0.1146, 0.9488, 0.5244], ["O", 0.0095, 0.6872, 0.8829], ["O", 0.6025, 0.3802, 0.8353], ["Ti", 0.6439, 0.0688, 0.7641], ["O", 0.1715, 0.9116, 0.8804], ["O", 0.5809, 0.7466, 0.7002], ["Si", 0.1227, 0.0149, 0.9123], ["Si", 0.2163, 0.0686, 0.783], ["Si", 0.7562, 0.5985, 0.7687], ["O", 0.2866, 0.8157, 0.4568], ["O", 0.2803, 0.3813, 0.5835], ["Si", 0.2431, 0.8028, 0.7894], ["O", 0.3686, 0.3785, 0.9927], ["O", 0.6234, 0.1275, 0.4309], ["Ti", 0.8653, 0.1458, 0.4995], ["Ti", 0.5365, 0.3079, 0.9067], ["O", 0.2414, 0.6179, 0.8874], ["Ti", 0.5057, 0.8897, 0.6846], ["Si", 0.9609, 0.4211, 0.8054], ["Ti", 0.4012, 0.8489, 0.4955], ["O", 0.9088, 0.1602, 0.6291], ["O", 0.6111, 0.8202, 0.8301], ["Si", 0.7591, 0.8954, 0.6374], ["O", 0.8005, 0.7139, 0.7959], ["Ti", 0.9864, 0.26, 0.9026], ["O", 0.7304, 0.9321, 0.774], ["Si", 0.4199, 0.3764, 0.5661], ["Ti", 0.4305, 0.0813, 0.5653], ["Ti", 0.7448, 0.4323, 0.8621], ["Ti", 0.3755, 0.5972, 0.917], ["Ti", 0.0284, 0.8308, 0.8605], ["O", 0.9121, 0.3674, 0.85], ["O", 0.3652, 0.8688, 0.9846], ["O", 0.2884, 0.0369, 0.5959], ["O", 0.8866, 0.6144, 0.5327], ["O", 0.5193, 0.4028, 0.6025], ["O", 0.5465, 0.0459, 0.7138], ["O", 0.4521, 0.4525, 0.9081], ["O", 0.095, 0.471, 0.5391], ["O", 0.2564, 0.1752, 0.7511], ["O", 0.3413, 0.0392, 0.5159], ["O", 0.7537, 0.0351, 0.9553], ["Si", 0.0221, 0.5788, 0.5154], ["O", 0.7035, 0.3468, 0.9067], ["O", 0.3667, 0.7892, 0.8175], ["O", 0.774, 0.7508, 0.6486], ["O", 0.0909, 0.0083, 0.6553], ["O", 0.7739, 0.1698, 0.7688], ["O", 0.7966, 0.2539, 0.4637], ["O", 0.1573, 0.2292, 0.5356], ["O", 0.757, 0.6911, 0.4648], ["O", 0.463, 0.1937, 0.8735], ["O", 0.5244, 0.2379, 0.9567], ["O", 0.4935, 0.1272, 0.6213], ["Ti", 0.5116, 0.4397, 0.7935], ["O", 0.0819, 0.506, 0.8065], ["O", 0.2973, 0.0904, 0.8247], ["Si", 0.3339, 0.2904, 0.7334], ["O", 0.7165, 0.824, 0.9155], ["Ti", 0.9445, 0.1601, 0.762], ["O", 0.2512, 0.4149, 0.7379], ["O", 0.1449, 0.6349, 0.4289], ["O", 0.5358, 0.0797, 0.8057], ["O", 0.4305, 0.4819, 0.5312], ["O", 0.2501, 0.5559, 0.9594], ["Ti", 0.2183, 0.9311, 0.6289], ["Si", 0.9132, 0.2697, 0.5956], ["Si", 0.1627, 0.8204, 0.545], ["O", 0.8494, 0.9666, 0.669], ["O", 0.1094, 0.152, 0.8914], ["O", 0.7815, 0.9435, 0.591], ["O", 0.5006, 0.9472, 0.4626], ["O", 0.1384, 0.8226, 0.5955], ["O", 0.452, 0.9523, 0.8693], ["O", 0.7188, 0.5857, 0.8765], ["O", 0.9827, 0.9505, 0.9155], ["Si", 0.4754, 0.8157, 0.8504], ["O", 0.9933, 0.5192, 0.4699], ["O", 0.8606, 0.3911, 0.9881], ["Ti", 0.6516, 0.6813, 0.9208], ["Ti", 0.5137, 0.1779, 0.671], ["Ti", 0.8208, 0.9913, 0.906], ["O", 0.8334, 0.4864, 0.7899], ["O", 0.6128, 0.5586, 0.7724], ["O", 0.7221, 0.5837, 0.9622]]}, "definitions": "The barrier for holes is the channel's valence edge less the insulator's, and that for electrons is the insulator's conduction edge less the channel's. By our own rule, the glass's valence edge passes over one filled level for every 20 anions, which in oxides usually puts it 0.2 to 0.7 eV under the highest, and with nitrogen can put it further. Its conduction edge passes over up to as many empty levels that are spread over fewer than ten atoms.", "notes_on_the_results": {"why_null": "Most of this design's stacks have no gap, so charge can cross their interfaces and pin the line-up. The mean barriers are left null, as are those of each stack with no gap."}, "run_times": ["r²SCAN and HSE06 on the channel's crystal in our DFT code (8 atoms): 26 s on 16 vCPUs (Intel Xeon).", "melt, quench and vibrations of the glass with PET-MAD, 6 runs (108 atoms): 1,523 to 1,794 s each on 4 vCPUs (AMD EPYC).", "r²SCAN relaxation of the glass in our DFT code, 6 runs (108 atoms): 120 to 545 s each on 16 vCPUs (AMD EPYC, Intel Xeon).", "levels of the glass in our DFT code, once with HSE06 and twice with dielectric-dependent PBE0, 6 runs (108 atoms): 301 to 599 s each on 16 vCPUs (AMD EPYC, Intel Xeon).", "melt and quench of the insulator on the channel with PET-MAD, 10 runs (224 atoms): 562 to 3,390 s each on 16 vCPUs (AMD EPYC, Intel Xeon).", "r²SCAN relaxation of the stack in our DFT code, 10 runs (224 atoms): 168 to 427 s each on 16 vCPUs (AMD EPYC, Intel Xeon)."]}